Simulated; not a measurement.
{"material": "amorphous B₅₈H₃₃Si₉ at 1.526 g/cm³", "nominal_atomic_percent": {"B": 58.0, "H": 33.0, "Si": 9.0}, "how_its_cells_were_made": "Learned potentials (NEPs) cooled 6 melts of about 130 atoms (starting temperature 2000 to 2500 K) at 4.7 to 71 K/ps, at the stated density. Of several coolings of each, the amorphous one of lowest energy was annealed by the learned potential PET-MAD. The amorphous ones were 6 from NEP89. VASP, in r²SCAN+rVV10 without spin, then relaxed each glass's atoms at 0 K. Springs hindered gas molecules from forming while it was hot. The density is an input. So fast a quench leaves far more dangling bonds than a real film has, and the composition may really crystallise or unmix.", "cell": "Number 1 of 5. One cell's values scatter about the glass's.", "atoms_in_the_cell": {"B": 74, "H": 42, "Si": 11}, "structure": {"method": "A learned potential's quench, last relaxed in r²SCAN+rVV10 by our DFT code.", "cubic_cell_side_angstrom": 10.78, "positions_angstrom": {"B": [[1.74, 3.31, 1.06], [2.49, 10.27, 2.7], [3.23, 1.73, 5.42], [0.11, 1.82, 5.73], [7.46, 6.35, 2.49], [9.31, 9.84, 1.91], [4.19, 6.87, 5.62], [1.56, 1.17, 5.09], [7.99, 7.96, 0.16], [3.97, 8.41, 4.77], [2.8, 7.94, 7.95], [0.88, 3.68, 10.39], [2.63, 0.04, 5.82], [7.01, 5.58, 0.93], [10.42, 3.28, 4.75], [2.19, 4.73, 0.14], [4.17, 10.78, 2.75], [10.27, 8.3, 1.76], [3.41, 3.85, 1.09], [3.96, 9.17, 3.2], [2.56, 9.46, 7.06], [9.17, 1.44, 8.26], [2.43, 9.05, 5.32], [8.03, 0.84, 5.62], [5.53, 1.65, 10.4], [2.02, 4.35, 9.24], [4.24, 8.96, 7.59], [0.3, 3.53, 6.33], [7.2, 8.05, 2.17], [7.91, 9.38, 2.95], [4.41, 0.48, 5.47], [9.86, 4.64, 5.7], [5.12, 8.25, 6.19], [8.76, 0.16, 7.09], [9.73, 0.44, 5.62], [1.22, 2.8, 8.92], [9.39, 8.93, 0.38], [4.01, 9.64, 5.97], [3.16, 1.09, 10.46], [7.69, 2.58, 5.64], [9.84, 4.18, 7.38], [6.07, 6.92, 1.52], [7.78, 9.32, 1.17], [3.08, 3.15, 8.45], [2.78, 6.68, 6.71], [7.71, 1.64, 7.21], [2.99, 1.21, 2.55], [2.98, 2.1, 1.11], [9.19, 1.9, 4.61], [9.63, 7.08, 0.64], [2.56, 7.31, 5.09], [4.37, 2.69, 0.26], [8.63, 3.09, 7.96], [8.72, 3.68, 4.78], [9.47, 8.69, 3.23], [5.0, 10.22, 4.2], [8.69, 5.69, 1.41], [8.33, 4.14, 6.45], [6.59, 6.91, 10.52], [2.33, 1.45, 9.02], [4.33, 7.21, 7.37], [8.22, 6.24, 10.6], [10.41, 0.82, 7.19], [10.61, 2.57, 7.81], [4.23, 1.41, 3.9], [1.48, 0.79, 3.32], [1.67, 8.01, 6.5], [2.46, 2.14, 3.94], [4.84, 3.03, 9.37], [1.45, 1.92, 10.6], [4.09, 1.61, 8.91], [9.28, 6.97, 2.55], [1.66, 10.23, 4.37], [3.72, 4.28, 10.07]], "H": [[0.67, 8.23, 1.78], [10.55, 6.7, 10.77], [4.46, 0.8, 8.08], [9.25, 4.64, 1.56], [8.57, 5.76, 9.58], [4.95, 6.49, 8.06], [6.56, 2.76, 5.25], [6.3, 8.41, 6.06], [4.38, 5.25, 9.9], [5.77, 3.63, 8.86], [9.09, 1.58, 3.46], [8.06, 3.51, 8.93], [2.01, 5.85, 0.49], [1.44, 3.89, 6.39], [8.16, 4.14, 3.84], [9.89, 9.46, 10.22], [0.92, 3.4, 2.01], [5.33, 0.75, 6.26], [4.91, 6.5, 1.98], [2.39, 7.81, 9.06], [6.51, 4.5, 0.81], [6.64, 1.66, 9.97], [9.85, 6.32, 3.37], [6.05, 6.62, 9.52], [0.46, 1.03, 2.77], [0.47, 7.95, 6.59], [2.02, 9.75, 1.74], [10.06, 5.04, 8.17], [5.15, 2.15, 3.71], [1.73, 5.29, 8.59], [9.09, 1.13, 9.4], [10.14, 5.75, 5.39], [10.52, 4.0, 10.5], [2.37, 5.6, 6.91], [8.49, 9.84, 7.45], [7.12, 5.9, 3.53], [4.83, 9.55, 8.45], [9.75, 0.16, 1.87], [0.61, 1.14, 0.14], [4.17, 8.41, 2.3], [7.44, 4.91, 6.67], [5.02, 0.13, 1.8]], "Si": [[4.31, 5.01, 4.88], [2.2, 5.9, 3.68], [7.0, 10.4, 4.29], [1.28, 3.75, 3.69], [3.84, 3.3, 6.51], [1.45, 0.2, 7.76], [10.5, 9.76, 4.47], [4.63, 10.68, 0.21], [5.73, 2.17, 7.39], [4.05, 5.07, 2.61], [6.05, 8.76, 0.44]]}}, "density": {"method": "It's an input.", "g_per_cm3": 1.53}, "pressure": {"method": "The static pressure at that density, in r²SCAN+rVV10 by our DFT code.", "known_error": "It was within 1.5 GPa of VASP's in 19 films. It depends on the quench, and isn't a prediction of a deposited film's stress.", "gpa": -0.3}, "thermal_conductivity": {"method": "Calculated by the harmonic theory of Allen and Feldman, in r²SCAN+rVV10 without spin, by our plane-wave PAW DFT code. That relaxed the cell's atoms again at its volume, to 0.003 eV/Å, and found its force constants by perturbation theory, at 500 eV and the k-point (¼, ¼, ¼). They were interpolated to 4×4×4 wavevectors, with the long-ranged forces of the Born charges. A mode's diffusivity sums its couplings to the others by the heat flux, and we gave that sum's delta function a Gaussian's standard deviation of 2 meV, which is four spacings of the lower half of the modes. The modes have Bose–Einstein statistics, and the structure is frozen at every temperature. Anharmonicity, the long free paths of sound waves, any electrons' heat and a film's interfaces are left out.", "known_error": "It failed its check, and can read far too low. For 17 films of silicon nitride, silicon and carbon at room temperature, it gave a median 0.7 of the measured value, and 0.4 to 1.0 for eight in ten. It told them apart no better than one constant does. Hydrogenated silicon came out at a third of the measured value, and a bulk diamond-like carbon at under a tenth. Three carbon films read 0.8 to 1.5 at room temperature, and 0.4 to 0.9 at 100 K.", "at_300_k_w_per_m_k": 0.376, "along_x_y_and_z_at_300_k_w_per_m_k": [0.375, 0.332, 0.42], "by_temperature_w_per_m_k": {"100 K": 0.189, "150 K": 0.255, "200 K": 0.304, "250 K": 0.344, "300 K": 0.376, "400 K": 0.421, "500 K": 0.45, "600 K": 0.468}}, "dielectric_response": {"method": "Perturbation theory in r²SCAN+rVV10 by our DFT code, on a shifted 2×2×2 mesh, with the ions' part from the harmonic modes at Γ. One soft mode can dominate that part in a cell.", "known_error": "These weren't checked against measurements, and defect levels in a quenched cell's gap can inflate them. In 16 cells the electronic constant was a median 7% above that of a method in VASP, and the static one 11%.", "electronic_dielectric_constant": 6.03, "static_dielectric_constant": 8.33, "mean_born_charges_e": {"B": -0.06, "H": -0.29, "Si": 1.47}}, "notes_on_the_results": {"remarks": ["At this density 1 of the 6 melts ended with a large hole, or with no network that runs through the cell in all three directions, and is left out."]}, "run_times": ["r²SCAN+rVV10 relaxation, perturbation theory with a field and Allen–Feldman sums in our DFT code (127 atoms): 734 s on 16 vCPUs (AMD EPYC)."]}